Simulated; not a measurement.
{"formula": "NaCrS2", "space_group": "R-3m", "property": "band gap", "method": {"name": "HSE06, without phonons or spin–orbit coupling", "program": "dft", "known_error": "In our tests on 44 magnetic insulators of 3d metals, HSE06 missed the measured gap, mostly an edge of absorption, by 0.7 eV on average, and was usually too wide."}, "notes": ["The least direct gap is taken within one spin.", "HSE06's band edges were sought on its k-mesh, at points where the ground state's bands lie at or near their edges, and where its own levels pointed to a narrower gap. So a place that symmetry doesn't fix is usually taken from those bands, and is only rough.", "HSE06 can open a false gap in a magnetic chalcogenide, pnictide or intermetallic compound of V, Cr, Fe, Co or Ni that is really a metal, or make a real gap far too wide: in one of our tests three times the measured one.", "Coordinates of k are in the reciprocal axes of the conventional cell.", "The remaining notes are on the crystal's structure and ground state.", "r²SCAN can choose the wrong magnetic order, or give one to a crystal that really has none."], "caution": "The crystal's structure or ground state is in some doubt; see the notes after the results.", "structure": {"cell": {"a": 3.578, "c": 19.336}, "sites": [["Na", "3a", 0, 0, 0], ["Cr", "3b", 0, 0, 0.5], ["S", "6c", 0, 0, 0.2336]], "relaxed_in": "r²SCAN", "starting_structure": "a measured one from the Crystallography Open Database"}, "values": {"band_gap_eV": 2.35, "gap_type": "indirect", "valence_top_at": "Γ", "conduction_bottom_at": "near k = (0.24, 0.24, 0)", "least_direct_gap_eV": 2.83, "least_direct_gap_at": "near k = (0.23, 0, 0.96)"}, "ground_state": {"method": "r²SCAN", "program": "dft", "energy_above_hull_meV_per_atom": 0, "band_gap_eV": 1.76, "magnetic_order": "ferromagnetic", "kind_of_order_is_decided_in_this_method": false}, "notes_on_the_results": {"notes": ["Both edges belong to the majority spin.", "The remaining notes are on the crystal's structure and ground state.", "The magnetic order is undecided, since the lowest states are too close to rank with confidence.", "The gap depends on the order: in r²SCAN and on the same k-points, another state, with opposed spins and no net moment, has a gap that is 0.19 eV wider."]}, "run_times": {"this_property": ["HSE06 single point with band energies (4 atoms, 108 k-points, bands at 7 k-points, spin-polarised): 12 s on 16 vCPUs (AMD EPYC)."]}}